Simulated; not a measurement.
{"formula": "Hg4Te3S", "space_group": "P-4m2", "property": "Seebeck coefficient against doping and temperature", "of": {"carriers": "holes"}, "method": {"name": "Boltzmann equation at a constant relaxation time, on HSE06's bands with spin–orbit coupling, as our own script fitted them to its levels and r²SCAN's", "program": "The DFT code and BoltzTraP2 26.3.1", "known_error": "In our tests on five undoped semimetals at 300 K, it had the wrong sign in two, and missed the measured coefficients by 8 to 79 μV/K, while it gave another, Fe₂VAl, a false gap of about 1 eV. In later tests with the DFT code on ScAs and WSi₂, whose bands overlap by over 1 eV, it had the right signs, and missed their small coefficients by up to 7 μV/K. In our tests on 16 doped crystals with gaps under 1 eV in r²SCAN, it missed 66 measured coefficients by 20 μV/K in the median, and nine in ten by under 70."}, "notes": ["BoltzTraP2 interpolated the bands from 157 k-points that symmetry leaves distinct, and misses further points near the edges by about 1 meV.", "The undoped values hang on the gap, and the coefficient above all on the assumption that electrons and holes have the same relaxation time.", "Each mass is that of one parabolic band with as many holes and the same conductivity or Seebeck coefficient. Those are of the holes alone, and count the undoped crystal's own among them.", "The values without an axis are for grains of all orientations side by side.", "While one sign of carrier conducts, the coefficient depends on how the relaxation time changes with energy, and not on its length. The second set of values has scattering in proportion to the density of states, which in doped crystals missed measurements by more, nearly always falling short, and sometimes had the wrong sign.", "Doping only moves the Fermi level in the static crystal's bands, which is crude at 10²¹ per cm³. Phonon drag and polarons are left out, and whether the crystal can be so doped or so heated isn't calculated."], "caution": "Some of these results are doubtful; see the notes after them.", "values": {"net_doping_per_cm3": [1e+18, 1e+19, 1e+20, 1e+21], "seebeck_coefficient_microvolt_per_K": {"300 K": [18, 156, 73, 22], "600 K": [-54, 70, 139, 51], "900 K": [-60, -7, 168, 79]}, "seebeck_coefficient_with_scattering_by_density_of_states_microvolt_per_K": {"300 K": [-136, -23, 6, 1], "600 K": [-108, -133, -29, 10], "900 K": [-88, -106, -104, 22]}, "seebeck_coefficient_by_axis_microvolt_per_K": {"a": {"300 K": [-29, 164, 92, 20], "600 K": [-58, 69, 164, 46], "900 K": [-50, 7, 191, 73]}, "c": {"300 K": [109, 146, 27, 55], "600 K": [-44, 71, 66, 117], "900 K": [-85, -45, 82, 138]}}, "conductivity_over_relaxation_time_1e18_per_ohm_m_s": {"300 K": [0.38, 0.96, 5.0, 35], "600 K": [1.3, 1.2, 4.6, 35], "900 K": [2.5, 2.3, 4.5, 34]}, "conductivity_over_relaxation_time_by_axis_1e18_per_ohm_m_s": {"a": {"300 K": [0.37, 0.77, 5.2, 51], "600 K": [1.4, 1.2, 5.1, 49], "900 K": [2.7, 2.5, 5.4, 47]}, "c": {"300 K": [0.38, 1.3, 4.5, 4.4], "600 K": [1.1, 1.2, 3.6, 6.9], "900 K": [2.2, 1.9, 2.9, 9.1]}}, "undoped_seebeck_coefficient_microvolt_per_K": {"300 K": -59, "600 K": -66, "900 K": -64}, "undoped_seebeck_coefficient_with_scattering_by_density_of_states_microvolt_per_K": {"300 K": -132, "600 K": -103, "900 K": -85}, "undoped_seebeck_coefficient_by_axis_microvolt_per_K": {"a": {"300 K": -90, "600 K": -70, "900 K": -55}, "c": {"300 K": 20, "600 K": -59, "900 K": -88}}, "undoped_conductivity_over_relaxation_time_1e18_per_ohm_m_s": {"300 K": 0.41, "600 K": 1.4, "900 K": 2.6}, "undoped_conductivity_over_relaxation_time_by_axis_1e18_per_ohm_m_s": {"a": {"300 K": 0.45, "600 K": 1.5, "900 K": 2.8}, "c": {"300 K": 0.35, "600 K": 1.2, "900 K": 2.2}}, "undoped_carriers_of_each_sign_per_cm3": {"300 K": 9e+17, "600 K": 3.9e+18, "900 K": 8.9e+18}, "fermi_level_below_the_valence_band_top_eV": {"300 K": [-0.02, 0.04, 0.15, 0.48], "600 K": [-0.07, -0.02, 0.12, 0.47], "900 K": [-0.12, -0.08, 0.08, 0.45]}, "conductivity_mass_in_electron_masses": {"300 K": [0.25, 0.31, 0.57, 0.8], "600 K": [0.44, 0.46, 0.62, 0.8], "900 K": [0.58, 0.59, 0.67, 0.82]}, "seebeck_mass_in_electron_masses": {"300 K": [0.3, 0.35, 0.54, 0.72], "600 K": [0.47, 0.48, 0.62, 0.86], "900 K": [0.6, 0.61, 0.69, 0.92]}, "highest_power_factor_over_relaxation_time_1e10_W_per_m_K2_s": {"300 K": 3.6, "600 K": 11, "900 K": 22}, "doping_at_that_power_factor_per_cm3": {"300 K": 4e+20, "600 K": 4e+20, "900 K": 1e+21}, "seebeck_coefficient_at_that_power_factor_microvolt_per_K": {"300 K": 48, "600 K": 88, "900 K": 79}, "with_a_coefficient_of_at_least_100_microvolt_per_K": {"highest_power_factor_over_relaxation_time_1e10_W_per_m_K2_s": {"300 K": 2.8, "600 K": 11, "900 K": 21}, "doping_at_that_power_factor_per_cm3": {"300 K": 3e+19, "600 K": 3e+20, "900 K": 5e+20}, "seebeck_coefficient_at_that_power_factor_microvolt_per_K": {"300 K": 117, "600 K": 101, "900 K": 105}}, "gap_of_these_bands_eV": 0.02}, "structure": {"cell": {"a": 4.521, "c": 12.639}, "sites": [["Hg", "2g", 0, 0.5, 0.1328], ["Hg", "2g", 0, 0.5, 0.6036], ["Te", "1a", 0, 0, 0], ["Te", "2f", 0.5, 0.5, 0.2648], ["S", "1d", 0, 0, 0.5]], "relaxed_in": "r²SCAN+rVV10", "starting_structure": "a calculated one, made by putting other elements into a structure from the Materials Project or the Crystallography Open Database and relaxing it with the learned potential PET-OMat"}, "ground_state": {"method": "r²SCAN+rVV10", "program": "dft", "energy_above_hull_meV_per_atom": 30, "magnetic_order": "none"}, "notes_on_the_results": {"notes": ["The bands are r²SCAN's, corrected by a fit to HSE06's own levels at 60 k-points. Near the edges the fit misses a point that is left out of it by about 16 meV, on average.", "The bands have a gap of 0.02 eV, against a gap of 0.02 eV in r²SCAN with spin–orbit coupling. A narrow gap or an overlap can change much with the method, and these results with it. HSE06 was made self-consistent on a thin k-mesh, which can widen a narrow gap by about 0.05 eV.", "Within 0.3 eV of their top, the valence bands have maxima at a point near k = (0, 0, 0.11) (2 valleys). Here k is in the reciprocal axes of the conventional cell. Near the valence band's top the fit misses one of HSE06's own levels by 29 meV, so a valley there may be only the fit's, and the holes' masses and coefficients may be well off. Valleys with a barrier of under 15 meV between them count as one.", "If the real crystal has a gap, even HSE06 may leave it too narrow or closed, since the structure was relaxed without one, which can move the bonds that set it.", "The undoped crystal's own electrons and holes change the coefficient by 10 μV/K or more up to 10¹⁹ per cm³ at 300 K, up to 10¹⁹ at 600 K and up to 10²⁰ at 900 K, and the second set's often at heavier doping and lower temperature too. Those values, of which some even have their sign reversed, hang on the gap, and on giving electrons and holes the same relaxation time.", "The highest power factor is sought among the dopings of 10¹⁷ to 10²¹ per cm³ that give the coefficient the carriers' own sign, and leave the Fermi level within 0.5 eV of the gap. At 900 K it is still rising at one of those limits. At 300, 600 and 900 K its coefficient is under 100 μV/K in size, so the carriers' own conduction of heat would leave a poor thermoelectric.", "The remaining notes are on the crystal's structure and ground state.", "The ground state's bands, in r²SCAN+rVV10, touch or overlap only slightly, and that functional can close a real gap."]}, "run_times": {"this_property": ["r²SCAN single point, 2 runs (8 atoms): 13 s (32 k-points) and 26 s (384 k-points) on 4 vCPUs (AMD EPYC).", "r²SCAN single point with band energies, 2 runs (8 atoms, 196 k-points): 13 s (bands at 111 k-points) and 18 s (bands at 288 k-points) on 16 vCPUs (AMD EPYC).", "r²SCAN single point with band energies (8 atoms, 196 k-points, bands at 3 k-points): 30 s on 4 vCPUs (AMD EPYC).", "r²SCAN+SOC single point with band energies, 8 runs (8 atoms, 196 k-points): from 21 s (bands at 6 k-points) to 72 s (bands at 68 k-points) on 16 vCPUs (AMD EPYC), summing to 5.0 min.", "Gaussian-process model of a hybrid's correction to the bands, 5 runs: 1 to 2 s each on 4 vCPUs (AMD EPYC), summing to 6 s.", "HSE06+SOC single point with band energies, 4 runs (8 atoms, 16 k-points, light settings): from 4.3 min (bands at 12 k-points) to 5.5 min (bands at 18 k-points) on 16 vCPUs (AMD EPYC), summing to 19 min.", "BoltzTraP2, band interpolation and Boltzmann transport (8 atoms, 10 bands, 157 irreducible k-points): 5 s on 4 vCPUs (AMD EPYC).", "BoltzTraP2, band interpolation and search for valleys (8 atoms, 10 bands, 157 irreducible k-points): 4 s on 4 vCPUs (AMD EPYC).", "Together these used 6.6 vCPU-hours."]}}